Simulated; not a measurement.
{"formula": "Sr2SnSe5", "space_group": "P2_12_12", "property": "relaxed structure and ground state", "method": {"name": "vdW-DF2", "program": "VASP 6.6.1", "in_general": "The crystal is relaxed with density functional theory in VASP, a plane-wave PAW code, using vdW-DF2, a nonlocal van der Waals functional, with spin. DFT starts from a learned potential's guess (PET-MAD or PET-OMat) where that lies near the starting structure, and from the starting structure too where the guess goes far. A few collinear magnetic orders are tried wherever a moment survives, and the relaxation keeps the starting symmetry unless such an order lowers it. All this is at 0 K, for perfectly ordered crystals, without zero-point energy, spin–orbit coupling or a Hubbard U. VASP gives the energies, forces and stresses, and our own optimiser moves the atoms and the cell, with the stress corrected for the finite cutoff."}, "structure": {"cell": {"a": 12.545, "b": 17.277, "c": 8.926}, "sites": [["Sr", "4c", 0.1158, 0.1799, 0.2566], ["Sr", "4c", 0.1189, 0.1806, 0.7562], ["Sr", "4c", 0.2445, 0.4327, 0.242], ["Sr", "4c", 0.2468, 0.4306, 0.7426], ["Sn", "4c", 0.0528, 0.6056, 0.5074], ["Sn", "4c", 0.0892, 0.6709, 0.987], ["Se", "2a", 0, 0, 0.342], ["Se", "2a", 0, 0, 0.8369], ["Se", "2b", 0, 0.5, 0.2787], ["Se", "2b", 0, 0.5, 0.7265], ["Se", "4c", 0.0583, 0.8896, 0.51], ["Se", "4c", 0.0617, 0.8914, 0.0107], ["Se", "4c", 0.1232, 0.325, 0.9958], ["Se", "4c", 0.135, 0.3193, 0.4951], ["Se", "4c", 0.1268, 0.7363, 0.7207], ["Se", "4c", 0.1316, 0.7501, 0.2307], ["Se", "4c", 0.2404, 0.0727, 0.5135], ["Se", "4c", 0.2483, 0.5705, 0.9878]], "relaxed_in": "vdW-DF2", "starting_structure": "a measured one from the Crystallography Open Database", "before_relaxation": {"space_group": "P2_12_12", "cell": {"a": 12.057, "b": 16.583, "c": 8.639}, "sites": [["Sr", "4c", 0.1148, 0.1787, 0.2545], ["Sr", "4c", 0.1172, 0.1793, 0.7584], ["Sr", "4c", 0.2457, 0.4294, 0.2415], ["Sr", "4c", 0.247, 0.4291, 0.7404], ["Sn", "4c", 0.053, 0.6034, 0.5], ["Sn", "4c", 0.0927, 0.674, 0.9855], ["Se", "2a", 0, 0, 0.3489], ["Se", "2a", 0, 0, 0.8433], ["Se", "2b", 0, 0.5, 0.273], ["Se", "2b", 0, 0.5, 0.7204], ["Se", "4c", 0.0579, 0.8914, 0.5117], ["Se", "4c", 0.061, 0.8933, 0.0115], ["Se", "4c", 0.1179, 0.3254, 0.9945], ["Se", "4c", 0.1279, 0.3186, 0.495], ["Se", "4c", 0.1309, 0.7389, 0.723], ["Se", "4c", 0.1333, 0.7482, 0.2344], ["Se", "4c", 0.2424, 0.0731, 0.5132], ["Se", "4c", 0.2454, 0.5698, 0.9876]]}}, "values": {"volume_Å3_per_atom": 30.23, "density_g_per_cm3": 4.73, "formation_energy_eV_per_atom": -1.223, "band_gap_eV": 0.63, "least_direct_gap_eV": 0.72, "magnetic_order": "none"}, "measured": ["Measured at an unlisted temperature: a = 12.057 Å, b = 16.583 Å and c = 8.639 Å (Assoud et al., Chemistry of Materials, 2004; COD 4000404). The relaxed volume is 12.0% larger. In the measured cell, the relaxed fractional coordinates put every atom within 0.09 Å of its measured place."], "notes_on_the_results": {"notes": ["Relaxed Sr₂SnSe₅: space group P2_12_12, 64 atoms in the primitive cell, 30.23 Å³ per atom, 4.73 g/cm³", "Neighbours: Sr1, Sr2 and Sr3 have 9 Se at 3.22 to 3.77 Å. Sr4 has 9 Se at 3.25 to 3.48 Å. Sn1 has 5 Se at 2.66 to 3.10 Å [SnSe₅ square pyramid; 1 more Se at 3.65 Å]. Sn2 has 4 Se (1 at 2.62, 1 at 2.64 and 2 at 2.67 Å) [SnSe₄, with angles of 98 to 140°]. Se1 and Se2 have 2 Se at 2.53 to 2.55 Å (105 to 107° apart) and 4 Sr at 3.48 to 3.53 Å. Se3 and Se4 have 2 Sn at 2.76 to 2.82 Å (87 to 90° apart) and 2 Sr at 3.30 to 3.32 Å. Se5 and Se6 have 1 Se at 2.53 to 2.55 Å and 4 Sr at 3.33 to 3.44 Å. Se7, Se8, Se11 and Se12 have 1 Sn at 2.64 to 2.69 Å and 4 Sr at 3.22 to 3.42 Å. Se9 has 2 Sn at 2.67 and 3.10 Å and 3 Sr (1 at 3.38, 1 at 3.42 and 1 at 3.77 Å). Se10 has 1 Sn at 2.62 Å and 3 Sr (1 at 3.34, 1 at 3.35 and 1 at 3.48 Å). The shortest Sn–Sn distance is 3.88 Å.", "Formation energy: −1.223 eV per atom, from fcc Sr (space group Fm-3m), grey Sn (space group Fd-3m) and trigonal Se (space group P3_121).", "Magnetism: no moments survive from a start with parallel spins.", "Band gap (vdW-DF2): 0.63 eV, indirect, from the zone-boundary point k = (0, 0, 0.5) to Γ. The least direct gap is 0.72 eV, at Γ. Here k is in the reciprocal axes of the conventional cell."]}, "run_times": {"this_calculation": ["The learned potential PET-MAD, first guess at the structure, which DFT may not use (64 atoms): 13 s on 4 vCPUs (AMD EPYC).", "VASP, vdW-DF2 single point, 2 runs (64 atoms): 16 min (4 k-points, spin-polarised, light settings) and 20 min (12 k-points) on 32 vCPUs (AMD EPYC).", "The learned potential PET-OMat, finite-difference Hessian to precondition DFT's relaxation (64 atoms): 18 s on 4 vCPUs (Intel Xeon).", "VASP, vdW-DF2 relaxation (64 atoms, 8 k-points, 4 steps): 70 min on 32 vCPUs (AMD EPYC).", "VASP, vdW-DF2 single point with band energies (64 atoms, 12 k-points, bands at 66 k-points): 2.6 h on 32 vCPUs (AMD EPYC).", "Together these used 139 vCPU-hours."]}}